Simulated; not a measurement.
{"formula": "Sc2O3", "space_group": "Ia-3", "property": "the electronic and static permittivities, Born charges and optical vibrations at Γ", "method": {"name": "the dielectric response, starting from the crystal as relaxed in r²SCANh", "program": "our DFT code", "run_in": "r²SCANh", "as_run": ["Our DFT code calculated the response to a field and the vibrations at Γ by perturbation theory in r²SCANh, for the relaxed crystal. The force constants come from a coarser k-mesh than usual, and are corrected by the change that r²SCAN shows between the two."], "by_quantity": ["birefringence: r²SCANh, of the electrons alone, at long wavelengths; in size", "refractive index: r²SCANh, of the electrons alone, at long wavelengths"], "in_general": "Perturbation theory gives the electronic permittivity and, except in most magnets, the Born charges. Where it can't take the ground state's functional, another stands in. Harmonic vibrations give the ions' part. Against measurements, r²SCAN's electronic permittivity was typically 5% off (HSE06's 2%), at worst 31% high or 66% low, and the top frequency 3%. Across 120 crystals, r²SCAN's static permittivity was typically 4% off below 20, and 21% above. Our DFT code gives the electrons' response and force constants. A repeat uses VASP. Our own scripts take slopes where runs give only forces or Berry phases, impose symmetry and sum rules, find the modes, and apply Gonze and Lee's formulas."}, "notes": ["Our DFT code calculated the response to a field and the vibrations at Γ by perturbation theory in r²SCANh, for the relaxed crystal. The force constants come from a coarser k-mesh than usual, and are corrected by the change that r²SCAN shows between the two."], "values": {"electronic_permittivity": 4.02, "static_permittivity": 14.7, "refractive_index": 2.005, "birefringence": 0, "lowest_optical_vibration_at_Γ_in_cm⁻¹": 168, "highest_vibration_at_Γ_without_the_longitudinal_shift_in_cm⁻¹": 678, "highest_vibration_at_Γ_with_the_longitudinal_shift_in_cm⁻¹": 732}, "structure": {"cell": {"a": 9.819}, "sites": [["Sc", "8a", 0, 0, 0], ["Sc", "24d", 0.2858, 0, 0.25], ["O", "48e", 0.0955, 0.1414, 0.6312]], "relaxed_in": "r²SCANh", "starting_structure": "a measured one from the Crystallography Open Database"}, "notes_on_the_results": {"notes": ["Electronic permittivity ε∞, with the ions held: 4.02. Well below the gap and above the vibrations, the mean gives a refractive index of 2.005.", "Born charges in e, as means over directions: Sc1 +3.81 (principal values +2.90, +4.27 and +4.27), Sc2 +3.68 (principal values +3.31, +3.53 and +4.19), O −2.48 (principal values −2.96, −2.29 and −2.18).", "Static permittivity, with the ions free and the cell held: 14.7. Of the 10.7 that the ions add to the mean, 3.34 comes from the vibration at 360 cm⁻¹ (kinetic energy 79% O and 21% Sc), 3.12 from that at 411 cm⁻¹ (72% O and 28% Sc) and 1.43 from that at 334 cm⁻¹ (68% O and 32% Sc). The lowest vibration that adds 0.1 or more is at 256 cm⁻¹ (93% Sc), and adds 0.28. The polar vibrations' mean frequency, weighted by what each adds and taken over inverse squares, is 363 cm⁻¹.", "Optical vibrations at Γ, without the longitudinal shift, run from 168 to 678 cm⁻¹, and number 117. The lowest one's kinetic energy is 87% Sc and 13% O, and the highest one's 89% O and 11% Sc. With the field that a long polar wave brings, the highest frequency in any direction is 732 cm⁻¹, and that vibration's kinetic energy is 70% O and 30% Sc."]}, "run_times": {"this_calculation": ["Our DFT code, r²SCANh DFPT Γ-point phonons with their ground state (40 atoms, 2×2×2 k-mesh): 21 min on 16 vCPUs (AMD EPYC).", "Our DFT code, r²SCAN DFPT Γ-point phonons with their ground state, 2 runs (40 atoms): 2.3 min (2×2×2 k-mesh) and 9.7 min (3×3×3 k-mesh) on 16 vCPUs.", "Our DFT code, r²SCANh single point (40 atoms, 2×2×2 k-mesh): 40 s on 16 vCPUs (AMD EPYC).", "Our DFT code, r²SCANh DFPT permittivity and Born charges with their ground state (40 atoms, 2×2×2 k-mesh): 4.3 min on 16 vCPUs (Intel Xeon).", "Together these used 10 vCPU-hours."]}}